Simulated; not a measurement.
{"formula": "La2Fe2O7", "space_group": "Fd-3m", "property": "magnetocrystalline anisotropy and orbital moments", "method": {"name": "r²SCAN with spin–orbit coupling, by second variation with a local stand-in for r²SCAN's exchange–correlation kernel in the spins' response", "program": "dft", "known_error": "On 20 ferromagnetic metals in our tests, given their measured structures and orders, it had the measured easy direction for 15 and the anisotropy constant within a factor of two for 10, but another order can reverse its sign."}, "notes": ["The finest k-mesh has 125 points, with 156 empty bands and a smearing of 0.1 eV.", "By its cubic symmetry the crystal has no anisotropy of second order.", "An element's sites are numbered as they come in the structure.", "The remaining notes are on the crystal's structure and ground state.", "r²SCAN+U can choose the wrong magnetic order, or give one to a crystal that really has none."], "caution": "The crystal's structure or ground state is in some doubt; see the notes after the results.", "structure": {"origin_choice": 2, "cell": {"a": 10.389}, "sites": [["La", "16c", 0, 0, 0], ["Fe", "16d", 0.5, 0.5, 0.5], ["O", "8a", 0.125, 0.125, 0.125], ["O", "48f", 0.4265, 0.125, 0.125]], "relaxed_in": "r²SCAN+U (U = 2.5 eV on Fe)", "starting_structure": "a guess, made by putting other elements into another crystal's structure, and relaxing or resizing it with learned potentials"}, "values": {"anisotropy_constant_MJ_per_m3": null}, "ground_state": {"method": "r²SCAN+U", "program": "dft", "energy_above_hull_meV_per_atom": 135, "magnetic_order": "ferromagnetic"}, "notes_on_the_results": {"notes": ["None of the figures below is given as a value, since it is an oxide or a halide that comes out as a metal, which is often false and then spoils the anisotropy.", "Spin–orbit coupling is added to the collinear state by second variation. In r²SCAN the spin moments within atomic spheres are Fe 3.41, O2 0.09 μB. This calculation leaves out the U, so its moments and gap differ from the ground state's. The net spin moment gives μ₀M = 0.67 T.", "Orbital moments within atomic spheres, in second variation, with the spins along a, and positive where parallel to the atom's spin: Fe 0.008 μB.", "The remaining notes are on the crystal's structure and ground state.", "The Fe ions lie on a symmetry axis and, by a rough count from the net moment, may have their d level partly filled, and no run started from a Jahn–Teller distortion that alternates from ion to ion. So r²SCAN+U could have missed a gap that needs such a distortion, or an order of the orbitals or charges.", "The crystal comes out as a metal with its U, which suits insulators: a U favours moments, and an order of charges or orbitals that would open a gap can be missed."]}, "run_times": {"this_property": ["r²SCAN single point with force-theorem magnetic anisotropy (22 atoms, 5×5×5 k-mesh, spin-polarised): 29 s on 16 vCPUs (AMD EPYC)."]}}